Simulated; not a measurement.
{"formula": "Y2MgAl2", "space_group": "Cmmm", "property": "optical response and colour of a metal", "method": {"name": "r²SCAN", "program": "dft", "known_error": "In our tests on 21 metals, its reflectance near 633 nm missed the measured one by 4 percentage points in the median, but by 19 to 28 in copper, TiN and AuAl₂, and in an earlier test by 38 in VN."}, "notes": ["The spectrum is that of independent particles, without local fields or spin–orbit coupling. The free electrons' damping isn't calculated, but taken as 0.1 eV. The transitions between bands are smeared by 0.1 eV, and their lifetimes, which would smooth peaks and dips, are left out.", "A reflectance is a flat surface's at normal incidence, and the colour is that of its mirror reflection in daylight. They and ε are means over polarisations. The film is free-standing and has that mean ε, and the sunlight is AM1.5G. The sphere is far smaller than the wavelength, and a value for a range is a mean over photon energy.", "The lowest plasmon is taken as the first energy at which ε₁ rises through zero with an ε₂ under 2, or under 5 if that zero is sharp. The strongest peak of energy loss can lie far higher. Over 8 eV ε₁ often grazes zero, so the plasmon can be many eV wide, and another zero could have counted. Its energy hasn't been tested against measurement."], "structure": {"cell": {"a": 4.433, "b": 14.953, "c": 3.625}, "sites": [["Y", "4i", 0, 0.1247, 0], ["Mg", "2c", 0.5, 0, 0.5], ["Al", "4j", 0, 0.2974, 0.5]], "relaxed_in": "r²SCAN", "starting_structure": "a calculated one from the Alexandria database"}, "values": {"unscreened_plasma_energy_of_free_electrons_eV": 3.78, "least_unscreened_plasma_energy_over_polarisations_eV": 3.4, "polarisation_of_plasmon_and_onset": "along c", "lowest_plasmon_eV": 13.27, "interband_onset_eV": null, "reflectance_percent": {"450 nm": 46, "550 nm": 55, "633 nm": 63, "650 nm": 63}, "permittivity_at_633_nm": {"ε1": -7.7, "ε2": 20}, "interband_ε2": {"0.5 eV": 28, "0.75 eV": 17, "1 eV": 21, "1.25 eV": 25, "1.5 eV": 29, "2 eV": 18, "3 eV": 12, "5 eV": 7.8}, "plasmonic_quality_−ε1/ε2_at_633_nm": 0.39, "colour_CIELAB": {"L*": 80, "a*": 3, "b*": 10, "C*": 10}, "sunlight_absorbed_by_an_opaque_piece_percent": 44, "daylight_through_a_10_nm_film_percent": 30, "width_of_hyperbolic_range_eV": 0.0, "absorption_of_a_small_sphere_in_water_um2_per_um3": {"400 to 700 nm": 19, "700 to 1350 nm": 4.7}, "mean_interband_ε2_from_800_to_2500_nm": 23}, "ground_state": {"method": "r²SCAN", "program": "dft", "energy_above_hull_meV_per_atom": 19, "magnetic_order": "none"}, "notes_on_the_results": {"notes": ["The free electrons' plasma energy is 3.78 eV (3.6 along a, 3.4 along b and 4.3 along c). The plasmon is given for light polarised along c, where the crystal conducts best. That polarisation's ε₁ first rises through zero at 0.76 eV, but with an ε₂ of 18 that is too damped to count as a plasmon. The lowest zero that is sharp, or has little loss, is the plasmon at 13.27 eV.", "Up to 8 eV, the mean ε₂ of the transitions between bands has a local peak of 31 at 1.6 eV. For light polarised along c, the ε₂ of the transitions between bands is already over 1 at 0.3 eV, the lowest energy that is looked at, so no onset is given. A clear window, in which it stays under 1 just above the plasmon, is looked for only where the plasmon lies under 5 eV.", "At 633 nm, by axis, ε is −8.0 + 23i along a, −1.3 + 21i along b and −14 + 16i along c. Depending on the polarisation, it reflects 63% along a, 55% along b and 71% along c, a contrast of 15 points by the unrounded values.", "The absorption of a small sphere of it in water has no strong, clear peak between 0.5 and 5 eV, but rises to 68 μm² per μm³ by 5 eV. The sphere's plasmon needs ε₁ near −3.5 and a small ε₂.", "From 3.53 eV to 4.05 eV, ε₁ is negative for one polarisation and positive for another, and that is the widest of several such stretches. But to count as hyperbolic it has to be larger in size than ε₂ in both, and no such range is 0.05 eV wide. Within that stretch it comes nearest at 3.94 eV, where ε is 0.76 + 10i along a, −0.51 + 9.0i along b and −4.2 + 7.8i along c."]}, "run_times": {"this_property": ["r²SCAN single point with independent-particle optics (5 atoms, 480 k-points, 120-point k-mesh for the optics, 65 bands, k·p interpolation between the k-points): 28 s on 4 vCPUs (AMD EPYC)."]}}